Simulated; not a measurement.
{"formula": "K6MnTe4", "space_group": "P6_3mc", "property": "Bader charges", "method": {"name": "r²SCAN+rVV10, with Bader's analysis of the density", "program": "our DFT code", "known_error": "In our tests on over 100 crystals, our DFT code's and VASP's mean charges of an element differed by 0.01 e in the median, and by about 0.3 e at most, in perchlorates, where our DFT code's match a calculation with all the electrons."}, "notes": ["A Bader charge is not an oxidation state: in a salt it's usually smaller, and in an alloy it also counts how the atoms share the space.", "Our own script averages the atoms' charges, and gives any maximum of the density on a bond between two like atoms of a non-metal or metalloid to those atoms.", "The values leave out spin–orbit coupling.", "The remaining notes are on the crystal's structure and ground state.", "Without a U, the gap in r²SCAN+rVV10 of a compound with moments on an open d shell can be several times too narrow.", "r²SCAN+rVV10 can choose the wrong magnetic order, or give one to a crystal that really has none."], "values": {"mean_charges_e": {"K": 0.78, "Mn": 0.91, "Te": -1.4}, "mean_basin_volumes_Å3": {"K": 24.0, "Mn": 16.9, "Te": 61.2}}, "structure": {"cell": {"a": 10.932, "c": 8.241}, "sites": [["K", "6c", 0.1481, 0.8519, 0], ["K", "6c", 0.4767, 0.5233, 0.3123], ["Mn", "2b", "1/3", "2/3", 0.6938], ["Te", "2b", "1/3", "2/3", 0.0299], ["Te", "6c", 0.194, 0.806, 0.5916]], "relaxed_in": "r²SCAN+rVV10", "starting_structure": "a measured one from the Crystallography Open Database"}, "ground_state": {"method": "r²SCAN+rVV10", "program": "our DFT code", "energy_above_hull_meV_per_atom": 0, "magnetic_order": "antiferromagnetic"}, "notes_on_the_results": {"notes": ["The basins leave out 5% of the cell, where the density is under 0.001 electrons per bohr³.", "The remaining notes are on the crystal's structure and ground state.", "The spins lie 7.5 Å or more apart and hardly couple, so they would be paramagnetic at all but the lowest temperatures."]}, "run_times": {"this_property": ["Our DFT code, r²SCAN+rVV10 single point with Bader charges (22 atoms, 80 k-points, spin-polarised): 90 s on 16 vCPUs (AMD EPYC)."]}}